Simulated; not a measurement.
{"formula": "TiFeSi2", "space_group": "Immm", "property": "orbital make-up of the electronic states", "method": {"name": "r²SCAN, with Löwdin's projections of the states", "program": "our DFT code", "known_error": "In our tests on 61 crystals, our DFT code and VASP agreed within 0.05 eV on a centre and 1 point on a share nine times in ten, but another choice of orbitals often changes a share by 10 to 60% of itself, and typically moves a centre by 0.1 eV, or by 0.3 for an early metal's d and 0.7 for a metal's p."}, "notes": ["Our DFT code projects the states on free atoms' orbitals, made orthogonal by Löwdin's method, and our own script averages over energy, so counts and shares are approximate.", "A shell's centre is the mean energy of the middle 80% of its filled states, over all its element's atoms, and its marks are the means around their 10% and 90% points. Its count includes its share of the bonds, so a formally empty shell has one too.", "Energies are from the Fermi level, and states are counted down to −12 eV, or −17 for Ti 3d and Si 3p. A shell may have gaps between its marks, so its centre is a mean and needn't be a level. Weight in a distant band can pull a mark far out, and the centre too.", "Densities of states are of both spins, and are converged to about 5%, except beside narrow peaks and in dips. Those at the Fermi level are averaged over about 0.1 eV, so beside a steep edge they take in its tail.", "The rest of the states lies in shells that aren't named, such as most elements' outer s, or in no orbital, as between the atoms. Most metals' empty p shells aren't projected on, so their neighbours' counts and shares take in part of that weight.", "The remaining notes are on the crystal's structure and ground state.", "r²SCAN can give a metal moments that are too large, or that the real one lacks, and can choose the wrong order."], "values": {"filled_shells": {"Ti 3d": {"electrons_per_atom": 3.1, "centre_eV": -2.3, "lower_mark_eV": -6.0, "upper_mark_eV": -0.4}, "Fe 3d": {"electrons_per_atom": 7.0, "centre_eV": -2.58, "lower_mark_eV": -4.9, "upper_mark_eV": -0.8}, "Si 3p": {"electrons_per_atom": 2.9, "centre_eV": -4.42, "lower_mark_eV": -9.1, "upper_mark_eV": -1.6}}, "states_at_the_fermi_level_per_eV_per_atom": 0.43, "mean_states_per_eV_per_atom_in_ranges_from_the_fermi_level": {"−1.5 to 0 eV": 0.55, "−0.3 to 0 eV": 0.47, "0 to 0.3 eV": 0.58, "0 to 1.5 eV": 0.66}, "shares_at_the_fermi_level_percent": {"Ti 3d": 43, "Fe 3d": 39, "Si 3p": 12, "the rest": 6}, "states_at_the_fermi_level_per_eV_per_atom_of_its_element": {"Ti 3d": 0.73, "Fe 3d": 0.67, "Si 3p": 0.1}}, "structure": {"cell": {"a": 4.899, "b": 7.632, "c": 16.369}, "sites": [["Ti", "4i", 0, 0, 0.1418], ["Ti", "8l", 0, 0.2658, 0.4067], ["Fe", "4g", 0, 0.2517, 0], ["Fe", "8k", 0.25, 0.25, 0.25], ["Si", "4e", 0.2579, 0, 0], ["Si", "4f", 0.2601, 0.5, 0], ["Si", "4i", 0, 0, 0.3034], ["Si", "4j", 0.5, 0, 0.2071], ["Si", "8l", 0, 0.3467, 0.1342]], "relaxed_in": "r²SCAN", "starting_structure": "a calculated one from the Alexandria database"}, "ground_state": {"method": "r²SCAN", "program": "our DFT code", "energy_above_hull_meV_per_atom": 0, "magnetic_order": "antiferromagnetic"}, "notes_on_the_results": {"notes": ["Within 1.5 eV of the Fermi level the density of states, per eV and atom and averaged over about 0.1 eV, is highest (0.96) at +0.70 eV. Within 1.5 eV of the Fermi level it is lowest (0.40) at −0.85 eV."]}, "run_times": {"this_property": ["Our DFT code, r²SCAN single point with density of states (48 atoms, 105 k-points, 504-point k-mesh for the density of states, spin-polarised): 8.9 min on 16 vCPUs (Intel Xeon)."]}}